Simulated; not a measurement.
{"formula": "LaHfPd2", "space_group": "P4/mmm", "property": "orbital make-up of the electronic states", "method": {"name": "r²SCAN, with Löwdin's projections of the states", "program": "our DFT code", "known_error": "In our tests on 61 crystals, our DFT code and VASP agreed within 0.05 eV on a centre and 1 point on a share nine times in ten, but another choice of orbitals often changes a share by 10 to 60% of itself, and typically moves a centre by 0.1 eV, or by 0.3 for an early metal's d and 0.7 for a metal's p."}, "notes": ["Our DFT code projects the states on free atoms' orbitals, made orthogonal by Löwdin's method, and our own script averages over energy, so counts and shares are approximate.", "A shell's centre is the mean energy of the middle 80% of its filled states, over all its element's atoms, and its marks are the means around their 10% and 90% points. Its count includes its share of the bonds, so a formally empty shell has one too.", "Energies are from the Fermi level, and states are counted down to −12 eV, or −17 for La 5d and Hf 5d. A shell may have gaps between its marks, so its centre is a mean and needn't be a level. Weight in a distant band can pull a mark far out, and the centre too.", "Densities of states are of both spins, and are converged to about 5%, except beside narrow peaks and in dips. Those at the Fermi level are averaged over about 0.1 eV, so beside a steep edge they take in its tail.", "The rest of the states lies in shells that aren't named, such as most elements' outer s, or in no orbital, as between the atoms. Most metals' empty p shells aren't projected on, so their neighbours' counts and shares take in part of that weight.", "The d shell of La is wide enough to take in part of the neighbours' states, so its weight in the filled states and at the Fermi level can be too high.", "The f shell of La is empty in the free atom, so its count is mixed in from other states, and its weight in the filled states and at the Fermi level depends much on the projection.", "These states are calculated without spin–orbit coupling, which would split Hf 5d."], "values": {"filled_shells": {"La 5d": {"electrons_per_atom": 2.3, "centre_eV": -1.71, "lower_mark_eV": -4.3, "upper_mark_eV": -0.2}, "La 4f": {"electrons_per_atom": 0.2, "centre_eV": -1.54, "lower_mark_eV": -3.9, "upper_mark_eV": -0.1}, "Hf 5d": {"electrons_per_atom": 2.8, "centre_eV": -2.86, "lower_mark_eV": -4.9, "upper_mark_eV": -0.3}, "Pd 4d": {"electrons_per_atom": 9.2, "centre_eV": -3.64, "lower_mark_eV": -4.7, "upper_mark_eV": -2.4}}, "states_at_the_fermi_level_per_eV_per_atom": 0.73, "mean_states_per_eV_per_atom_in_ranges_from_the_fermi_level": {"−1.5 to 0 eV": 0.58, "−0.3 to 0 eV": 0.91, "0 to 0.3 eV": 0.66, "0 to 1.5 eV": 0.9}, "shares_at_the_fermi_level_percent": {"La 5d": 36, "Hf 5d": 27, "Pd 4d": 12, "La 4f": 4, "the rest": 21}, "states_at_the_fermi_level_per_eV_per_atom_of_its_element": {"La 5d": 1.04, "La 4f": 0.12, "Hf 5d": 0.79, "Pd 4d": 0.17}}, "structure": {"cell": {"a": 3.35, "c": 7.548}, "sites": [["La", "1a", 0, 0, 0], ["Hf", "1b", 0, 0, 0.5], ["Pd", "2h", 0.5, 0.5, 0.3043]], "relaxed_in": "r²SCAN", "starting_structure": "a calculated one from the Alexandria database"}, "ground_state": {"method": "r²SCAN", "program": "our DFT code", "energy_above_hull_meV_per_atom": 65, "magnetic_order": "none"}, "notes_on_the_results": {"notes": ["Within 1.5 eV of the Fermi level the density of states, per eV and atom and averaged over about 0.1 eV, is highest (1.17) at +1.05 eV. Within 1.5 eV of the Fermi level it is lowest (0.26) at −1.10 eV."]}, "run_times": {"this_property": ["Our DFT code, r²SCAN single point with density of states (4 atoms, 605 k-points, 3,600-point k-mesh for the density of states): 28 s on 4 vCPUs (AMD EPYC)."]}}